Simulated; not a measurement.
{"formula": "Rh4Ir3Cu", "space_group": "C2/m", "property": "plasma frequency and Fermi velocity", "method": {"name": "r²SCAN", "program": "The DFT code and BoltzTraP2 26.3.1", "known_error": "In our tests on 28 metals, its plasma frequencies missed the measured ones by 13% in the median and were mostly too high, most of all in the magnets Fe and FeSn, at 1.7 and 2.6 times the measured."}, "notes": ["BoltzTraP2 interpolated the bands from 4337 irreducible k-points. The sums over the Fermi surface are at 300 K, without spin–orbit coupling. The plasma frequency is Drude's, unscreened. All electrons are taken to have one mean free path λ, which isn't calculated. Correlations that make electrons heavier are left out."], "values": {"plasma_frequency_eV": 4.27, "rms_fermi_velocity_1e5_m_per_s": 3.6, "resistivity_times_mean_free_path_1e-16_ohm_m2": 10.6, "lowest_plasma_frequency_eV": 4.18, "highest_plasma_frequency_eV": 4.39, "resistivity_times_mean_free_path_along_best_axis_1e-16_ohm_m2": 10.1, "resistivity_times_mean_free_path_along_worst_axis_1e-16_ohm_m2": 11.1}, "structure": {"cell": {"a": 8.484, "b": 3.793, "c": 7.614, "beta": 116.83}, "sites": [["Rh", "4i", 0.2451, 0, 0.8699], ["Rh", "4i", 0.2537, 0, 0.379], ["Ir", "2a", 0, 0, 0], ["Ir", "4i", 0.4977, 0, 0.7537], ["Cu", "2c", 0, 0, 0.5]], "relaxed_in": "r²SCAN", "starting_structure": "a calculated one from the Alexandria database"}, "ground_state": {"method": "r²SCAN", "program": "dft", "energy_above_hull_meV_per_atom": 13, "magnetic_order": "none"}, "notes_on_the_results": {"notes": ["The plasma frequency is 4.39 eV at 7° from [10−1], 4.24 at 14° from [101] and 4.18 along b, with a root mean square of 4.27. On their own k-mesh, these sums have 0.74 states per eV and atom at the Fermi level.", "The resistivity times λ is 10.1 × 10⁻¹⁶ Ω m² at 2° from a, 10.6 along b and 11.1 at 2° from the normal to the ab plane, with a harmonic mean of 10.6."]}, "run_times": {"this_property": ["r²SCAN single point with band energies, 11 runs (8 atoms, 450 k-points): from 9 s (bands at 202 k-points) to 26 s (bands at 1,084 k-points) on 16 vCPUs (AMD EPYC), summing to 3.2 min.", "BoltzTraP2, band interpolation and Boltzmann transport, 3 runs (8 atoms): from 3 s (8 bands, 202 irreducible k-points) to 12 s (7 bands, 1,440 irreducible k-points) on 4 vCPUs (AMD EPYC), summing to 20 s.", "BoltzTraP2, band interpolation and Boltzmann transport (8 atoms, 8 bands, 4,337 irreducible k-points): 2.2 min on 32 vCPUs (AMD EPYC).", "Together these used 2.1 vCPU-hours."]}}